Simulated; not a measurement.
{"formula": "TiWP2", "space_group": "Imm2", "property": "plasma frequency and Fermi velocity", "method": {"name": "r²SCAN", "program": "The DFT code and BoltzTraP2 26.3.1", "known_error": "In our tests on 28 metals, its plasma frequencies missed the measured ones by 13% in the median and were mostly too high, most of all in the magnets Fe and FeSn, at 1.7 and 2.6 times the measured."}, "notes": ["The sums over the Fermi surface are at 300 K, without spin–orbit coupling. The plasma frequency is Drude's, unscreened. All electrons are taken to have one mean free path λ, which isn't calculated. Correlations that make electrons heavier are left out."], "caution": "Some of these results are doubtful; see the notes after them.", "structure": {"cell": {"a": 3.216, "b": 3.282, "c": 11.147}, "sites": [["Ti", "2a", 0, 0, 0], ["W", "2b", 0, 0.5, 0.2449], ["P", "2a", 0, 0, 0.5802], ["P", "2b", 0, 0.5, 0.8323]], "relaxed_in": "r²SCAN", "starting_structure": "a calculated one from the Materials Project"}, "values": {"plasma_frequency_eV": 1.48, "rms_fermi_velocity_1e5_m_per_s": 4.19, "resistivity_times_mean_free_path_1e-16_ohm_m2": 104, "lowest_plasma_frequency_eV": 0.88, "highest_plasma_frequency_eV": 1.94, "resistivity_times_mean_free_path_along_best_axis_1e-16_ohm_m2": 65.6, "resistivity_times_mean_free_path_along_worst_axis_1e-16_ohm_m2": 245}, "ground_state": {"method": "r²SCAN", "program": "dft", "energy_above_hull_meV_per_atom": 0, "magnetic_order": "none"}, "notes_on_the_results": {"notes": ["The plasma frequency is 1.94 eV along a, 1.43 along b and 0.88 along c, with a root mean square of 1.48. On their own k-mesh, these sums have 0.070 states per eV and atom at the Fermi level.", "The resistivity times λ is 65.6 × 10⁻¹⁶ Ω m² along a, 106 along b and 245 along c, with a harmonic mean of 104.", "A check of the slopes at some points suggests that the interpolation makes the plasma frequency about 4% too high.", "In this method it has few carriers, whose number rests on a slight overlap of the bands, so these figures are only rough."]}, "run_times": {"this_property": ["r²SCAN single point with band energies, 6 runs (4 atoms, 768 k-points): from 14 s (bands at 197 k-points) to 24 s (bands at 320 k-points) on 4 vCPUs (AMD EPYC), summing to 2.0 min.", "r²SCAN single point with band energies, 7 runs (4 atoms, 768 k-points): from 13 s (bands at 2,116 k-points) to 24 s (bands at 2,912 k-points) on 16 vCPUs (AMD EPYC), summing to 2.1 min.", "BoltzTraP2, band interpolation and Boltzmann transport, 3 runs (4 atoms): from 6 s (2 bands, 197 irreducible k-points) to 15 s (3 bands, 1,384 irreducible k-points) on 4 vCPUs (AMD EPYC), summing to 28 s.", "BoltzTraP2, band interpolation and Boltzmann transport, 2 runs (4 atoms, 3 bands): 52 s (4,232 irreducible k-points) and 8.1 min (11,647 irreducible k-points) on 32 vCPUs (AMD EPYC).", "Together these used 5.5 vCPU-hours."]}}